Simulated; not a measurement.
{"material": "amorphous Hf₅₄Si₃₀Lu₁₆ oxide", "family": "amorphous high-κ oxides", "design": {"base": "Hf", "second": "Si", "second_percent": 30, "third": "Lu", "third_percent": 16, "fourth": null, "fourth_percent": 0, "nitrogen": 0}, "nominal_atomic_percent": {"Hf": 18.49, "Lu": 5.48, "O": 65.75, "Si": 10.27}, "method": "One cell of this glass, which learned potentials quenched from the melt and DFT then relaxed. One cell's values scatter about the glass's. Springs kept the hot anions from pairing. So fast a quench leaves more disorder than a real glass has, and the composition may really crystallise or unmix. VASP then calculated the cells in r²SCAN+rVV10 at one k-point, without spin. A cell counts as relaxed if no force is over 0.15 eV/Å. A learned potential proposes how the ions follow a strain or a field, and directions in which it slides are pinned. That can leave one cell's modulus a fifth too high. The moduli are Voigt's averages, an upper bound. Neighbours are counted within 1.32 times the cation's usual distance to its three nearest anions, and their means are over the cations. The mean bond length averages each kind of bond's median. The formation energy is from the elements' crystals and molecules, whose runs had their own cutoff and k-meshes, with no correction. The electrons' responses are plain r²SCAN's. The spectrum is of independent electrons on a finer mesh, with the empty bands raised by HSE06's shift. Tauc's line is fitted where α is 30,000 to 200,000 per cm, and no gap is given where it ends well below the cells' lowest transitions. The index is at 633 nm, from ε∞ in a finite field, with that spectrum's dispersion.", "check_against_measurements": {"summary": "Against measurements on dense films and bulk glasses of oxides and oxynitrides, this method's mean error, and its root-mean-square error in a change, were: density 1% low and 5% (45 cases); Young's modulus 18% low and 21% (29 cases); index 1% high and 3% (34 cases); dielectric constant κ 3% low and 37% (76 cases); Tauc gap 13% low and 23% (31 cases, and 1 with no value). Over amorphous materials of all sorts, they were 1% high and 2% for 50 bond lengths, and 1% high and 13% for 53 coordination numbers. No formation energy or thermal conductivity was compared.", "properties": {"density": {"bar": "met", "least_change_taken_as_resolved": "12%"}, "Young's modulus": {"bar": "missed, with an error in a change of 21% (23% among films), against a bar of 11% and 64% for predicting no change", "least_change_taken_as_resolved": "26%"}, "refractive index": {"bar": "missed, with an error in a change of 4.1% among films, against a bar of 3.5% and 19% for predicting no change", "least_change_taken_as_resolved": "7%"}, "dielectric constant κ": {"bar": "missed, with an error in a change of 37% (45% among films), against a bar of 15% and 90% for predicting no change", "least_change_taken_as_resolved": "57%"}, "Tauc gap": {"bar": "missed, with an error in a change of 23%, against a bar of 9% and 39% for predicting no change", "least_change_taken_as_resolved": "26%"}, "mean bond length": {"bar": "missed, with an error in a change of 2.7% among films, against a bar of 2% and 22% for predicting no change", "least_change_taken_as_resolved": "4%"}, "mean coordination number": {"bar": "missed, with an error in a change of 13% (15% among films), against a bar of 10% and 69% for predicting no change", "least_change_taken_as_resolved": "17%"}}}, "atoms_in_the_cell": {"Hf": 18, "Lu": 6, "O": 65, "Si": 10}, "density_g_per_cm3": 7.14, "youngs_modulus_gpa": 123.363, "mean_coordination": 5.559, "mean_bond_length_angstrom": 2.022, "formation_energy_ev_per_atom": -3.51, "bulk_modulus_gpa": 105.102, "shear_modulus_gpa": 47.288, "failures": [], "structure_from_the_learned_potential": {"cubic_cell_side_angstrom": 10.948, "positions_angstrom": {"Hf": [[1.633, 5.056, 2.389], [4.98, 5.909, 0.596], [6.51, 10.506, 10.9], [2.412, 5.374, 10.058], [10.884, 1.7, 3.432], [10.661, 4.206, 9.153], [4.663, 4.204, 7.939], [1.17, 9.966, 8.204], [9.446, 8.882, 9.867], [7.598, 2.457, 5.322], [8.954, 6.186, 0.826], [6.263, 4.492, 3.289], [4.022, 7.396, 7.755], [10.299, 0.87, 0.301], [7.438, 5.824, 8.876], [7.98, 2.438, 8.944], [8.961, 9.44, 2.335], [5.327, 8.526, 3.081]], "Lu": [[0.371, 6.858, 7.245], [1.966, 9.457, 2.73], [7.667, 6.796, 5.078], [5.076, 1.118, 3.049], [1.355, 4.128, 5.573], [5.428, 2.647, 10.712]], "O": [[1.082, 1.351, 1.256], [9.871, 6.837, 5.245], [1.926, 0.785, 8.768], [8.246, 2.006, 7.078], [2.443, 9.08, 0.694], [7.187, 2.58, 2.901], [6.472, 8.784, 4.768], [5.289, 4.213, 1.534], [4.808, 7.866, 1.211], [0.031, 8.593, 3.347], [7.638, 9.974, 6.724], [3.163, 7.862, 3.632], [1.871, 3.797, 0.83], [0.135, 4.7, 7.186], [9.35, 2.085, 4.537], [6.611, 0.629, 4.814], [0.01, 10.322, 10.014], [4.186, 10.131, 3.046], [4.187, 6.869, 5.808], [9.661, 2.412, 1.756], [8.777, 4.403, 8.486], [3.072, 5.557, 8.101], [5.66, 2.843, 6.578], [1.705, 3.422, 9.26], [3.599, 1.233, 5.359], [7.674, 7.353, 7.285], [10.271, 10.942, 2.227], [3.789, 7.267, 9.971], [7.525, 9.22, 9.236], [10.468, 8.736, 8.069], [10.093, 4.835, 0.102], [7.39, 4.588, 5.02], [6.927, 6.07, 10.884], [9.929, 2.225, 9.704], [7.614, 2.898, 0.221], [1.525, 0.301, 3.861], [1.015, 2.029, 5.556], [5.721, 0.957, 1.079], [8.64, 10.511, 0.275], [6.649, 1.046, 9.56], [2.195, 8.299, 7.954], [1.583, 6.537, 5.527], [3.334, 2.15, 2.438], [8.975, 6.887, 9.711], [8.669, 9.996, 4.249], [1.647, 10.499, 6.358], [3.355, 3.726, 6.252], [6.88, 9.439, 1.963], [0.825, 3.536, 3.44], [4.764, 9.71, 10.368], [5.612, 6.023, 8.026], [8.093, 4.72, 2.111], [2.926, 5.256, 3.906], [6.449, 3.815, 8.996], [5.973, 6.474, 3.331], [2.862, 6.031, 1.029], [3.23, 1.842, 10.816], [9.661, 8.136, 0.814], [4.095, 2.39, 8.649], [10.904, 6.091, 2.675], [0.706, 6.041, 9.341], [8.701, 7.344, 3.065], [5.064, 3.074, 4.197], [4.332, 4.587, 10.119], [5.432, 8.79, 7.69]], "Si": [[2.389, 2.279, 1.195], [4.379, 2.656, 5.606], [8.204, 3.103, 1.701], [7.352, 10.151, 5.134], [7.03, 8.837, 7.707], [2.661, 2.071, 9.282], [3.816, 8.591, 0.068], [3.0, 6.686, 4.741], [10.251, 7.201, 3.699], [1.985, 0.759, 5.363]]}}, "structure_relaxed_by_dft": {"cubic_cell_side_angstrom": 10.91, "positions_angstrom": {"Hf": [[1.57, 5.051, 2.337], [4.975, 5.921, 0.75], [6.485, 10.466, 10.84], [2.459, 5.421, 10.012], [10.837, 1.695, 3.439], [10.658, 4.202, 9.151], [4.66, 4.2, 7.916], [1.164, 9.927, 8.231], [9.424, 8.836, 9.878], [7.544, 2.448, 5.314], [8.977, 6.147, 0.878], [6.196, 4.437, 3.241], [4.022, 7.364, 7.658], [10.262, 0.869, 0.315], [7.391, 5.793, 8.914], [7.986, 2.442, 8.92], [8.908, 9.421, 2.33], [5.267, 8.492, 3.033]], "Lu": [[0.406, 6.86, 7.242], [1.953, 9.483, 2.63], [7.699, 6.754, 5.155], [5.107, 1.096, 3.026], [1.353, 4.136, 5.537], [5.402, 2.655, 10.654]], "O": [[1.083, 1.325, 1.273], [9.875, 6.8, 5.246], [1.883, 0.813, 8.749], [8.249, 2.015, 7.047], [2.401, 9.092, 0.559], [7.151, 2.545, 2.887], [6.456, 8.698, 4.725], [5.247, 4.087, 1.512], [4.776, 7.956, 1.129], [0.046, 8.558, 3.332], [7.632, 9.921, 6.707], [3.122, 7.833, 3.545], [1.906, 3.77, 0.856], [0.141, 4.694, 7.178], [9.288, 2.088, 4.517], [6.581, 0.599, 4.815], [0.018, 10.278, 10.02], [4.142, 10.096, 3.001], [4.231, 6.842, 5.689], [9.637, 2.398, 1.763], [8.766, 4.41, 8.521], [3.061, 5.551, 8.026], [5.653, 2.798, 6.581], [1.732, 3.443, 9.255], [3.572, 1.184, 5.397], [7.695, 7.326, 7.312], [10.235, 10.904, 2.241], [3.788, 7.258, 9.881], [7.494, 9.158, 9.24], [10.424, 8.711, 8.076], [10.147, 4.806, 0.168], [7.305, 4.611, 4.993], [6.888, 6.042, 10.898], [9.926, 2.218, 9.68], [7.613, 2.891, 0.209], [1.494, 0.287, 3.875], [1.002, 2.029, 5.548], [5.693, 0.951, 1.043], [8.614, 10.459, 0.291], [6.686, 1.029, 9.509], [2.207, 8.275, 7.92], [1.615, 6.533, 5.499], [3.309, 2.091, 2.495], [8.956, 6.843, 9.742], [8.659, 9.953, 4.252], [1.589, 10.453, 6.376], [3.356, 3.709, 6.231], [6.836, 9.439, 1.97], [0.78, 3.552, 3.422], [4.732, 9.742, 10.216], [5.612, 6.011, 7.955], [8.058, 4.691, 2.126], [2.896, 5.218, 3.843], [6.442, 3.811, 8.955], [5.731, 6.374, 2.92], [2.853, 6.051, 1.044], [3.228, 1.815, 10.805], [9.647, 8.107, 0.864], [4.093, 2.39, 8.639], [10.767, 6.068, 2.618], [0.714, 6.049, 9.331], [8.625, 7.338, 3.112], [5.065, 3.022, 4.213], [4.347, 4.625, 10.102], [5.425, 8.758, 7.63]], "Si": [[2.399, 2.249, 1.229], [4.362, 2.602, 5.618], [8.182, 3.083, 1.698], [7.327, 10.079, 5.118], [7.02, 8.804, 7.704], [2.655, 2.075, 9.273], [3.798, 8.613, 10.869], [3.001, 6.656, 4.659], [10.203, 7.188, 3.687], [1.953, 0.738, 5.377]]}}, "run_times": ["melt and quench on the learned potential PET-MAD-S 1.6 (with VASP's single points, to correct its pressure), 6 runs (99 to 102 atoms): 6,310 to 11,620 s each on 4 vCPUs (AMD EPYC).", "r²SCAN+rVV10 relaxation in VASP, 6 runs (99 to 102 atoms): 856 to 3,998 s each on 16 vCPUs (AMD EPYC, Intel Xeon).", "r²SCAN response to a field in VASP, 4 runs (99 to 102 atoms): 1,608 to 3,394 s each on 16 vCPUs (AMD EPYC, Intel Xeon).", "r²SCAN+rVV10 force constants in VASP, 4 runs (99 to 102 atoms): 548 to 1,101 s each on 16 vCPUs (AMD EPYC, Intel Xeon).", "r²SCAN+rVV10 elastic constants in VASP, 6 runs (99 to 102 atoms): 895 to 2,614 s each on 16 vCPUs (AMD EPYC, Intel Xeon).", "HSE06 levels in VASP, 4 runs (99 to 102 atoms): 191 to 416 s each on 16 vCPUs (AMD EPYC, Intel Xeon).", "r²SCAN optical spectrum in VASP, 4 runs (99 to 102 atoms): 502 to 800 s each on 16 vCPUs (AMD EPYC, Intel Xeon)."]}